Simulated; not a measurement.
{"formula": "Au2S", "space_group": "Pn-3m", "property": "core-level shift in X-ray photoemission", "of": {"line": "S 2p", "reference": "2H-TaS₂, in space group 194"}, "method": {"name": "r²SCAN without spin–orbit coupling, with a core electron taken out of one atom in a supercell of 24 atoms, and the valence electrons relaxed (ΔSCF). Our own script subtracts the reference crystal's result", "program": "VASP 6.6.1, with our DFT code and pydefect 0.10.1 for a charged supercell's images", "known_error": "In our tests on 31 lines of mostly covalent crystals with a gap and no oxygen or halogen, it missed the measured shifts by 0.3 eV on average, usually too high, and by about 0.9 in diamond, AlN and ZnS, while in ionic oxides most shifts were about 1 eV too high."}, "notes": ["The hole leaves the supercell charged. The screening part includes a correction of +0.37 eV for its periodic images, with the electrons' permittivity of 6.8 that our DFT code gives in r²SCAN.", "Counted from the valence band's top, as the known error's measurements of such crystals are too, a shift tells as much of that top as of the atom's charge. Counted from the Fermi level, as most spectra are, the line would lie higher by up to that top's real distance from the conduction band. The top is r²SCAN's, whose error differs between kinds of state, so a small shift between two crystals with unlike tops may be the functional's.", "A positive shift is a higher binding energy than the reference's. The initial-state part is from the level's depth in the ground state, and the screening part is positive where the hole is screened less well than in the reference. Satellites, vibrations and surfaces are left out.", "The level's depth is from the crystal's own cell, and the screening part from two runs of the supercell with the same settings, with the hole and without. There the hole's atom is a species of its own, and the others may have softer PAW files.", "The reference was calculated at its measured structure.", "The remaining notes are on the crystal's structure and ground state.", "The gap in r²SCAN is typically 20 to 30% too narrow, by our tests.", "With spin–orbit coupling a gap in r²SCAN is usually too narrow, so it needn't be nearer the real one than the gap without."], "caution": "The crystal's structure or ground state is in some doubt; see the notes after the results.", "values": {"binding_energy_from_the_valence_band_top_eV": 162.23, "binding_energy_shift_eV": 1.42, "initial_state_part_eV": 0.88, "screening_part_eV": 0.54, "counted_from": "the valence band's top", "reference_counted_from": "the Fermi level"}, "structure": {"origin_choice": 2, "cell": {"a": 5.279}, "sites": [["Au", "4b", 0, 0, 0], ["S", "2a", 0.25, 0.25, 0.25]], "relaxed_in": "r²SCAN", "starting_structure": "a measured one from the Crystallography Open Database"}, "ground_state": {"method": "r²SCAN", "program": "our DFT code", "energy_above_hull_meV_per_atom": 0, "magnetic_order": "none"}, "notes_on_the_results": {"notes": ["The remaining notes are on the crystal's structure and ground state.", "Its volume ends 16% larger than in the measured structure from which it began, which is beyond the usual error."]}, "run_times": {"this_property": ["Our DFT code, r²SCAN DFPT permittivity and Born charges with their ground state (6 atoms, 128 k-points, 128-point k-mesh for the field's response in a reduced basis): 41 s on 4 vCPUs (AMD EPYC).", "pydefect, image-charge correction: 2 s on 4 vCPUs (AMD EPYC).", "Its runs, timed or not, include those on its reference."]}}